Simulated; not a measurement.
{"formula": "Cs4NaPu3O12", "space_group": "I4/m", "property": "magnetic ground state among collinear orders", "method": {"name": "r²SCAN+U (U = 1 eV on Pu)", "program": "dft", "known_error": "Our tests don't give its error for the magnetic order of a compound of Np or Pu, and it can choose the wrong order, or give one to a crystal that really has none."}, "notes": ["The moments are spins alone, and a site's is that within a sphere whose radius is about 0.4 of its atom's shortest bond.", "A label such as Pu2 counts that element's sites, in the structure's order.", "The values with spin–orbit coupling rest on a further run, with no atom moved and the spins started along c. All the others leave it out. A small change in an actinide's spin doesn't show that the coupling matters little.", "The moments on plutonium are the spins alone, without the orbital moment, which opposes the spin and is usually as large or larger. The real moments on plutonium, and their order, may be quite different, or they may vanish.", "With spin–orbit coupling a gap in r²SCAN+U is usually too narrow, so it needn't be nearer the real one than the gap without.", "With a U, an order of the f orbitals can distort a crystal far more than it really does."], "caution": "Some of these results are doubtful; see the notes after them.", "structure": {"cell": {"a": 8.856, "c": 8.804}, "sites": [["Cs", "8f", 0.25, 0.25, 0.25], ["Na", "2a", 0, 0, 0], ["Pu", "2b", 0, 0, 0.5], ["Pu", "4c", 0, 0.5, 0], ["O", "4d", 0, 0.5, 0.25], ["O", "4e", 0, 0, 0.2884], ["O", "8h", 0.002, 0.2931, 0], ["O", "8h", 0.2607, 0.4997, 0]], "relaxed_in": "r²SCAN+U (U = 1 eV on Pu)", "starting_structure": "a calculated one from the Alexandria database"}, "values": {"magnetic_order": "ferromagnetic", "kind_of_order_is_decided_in_this_method": true, "net_moment_μB_per_formula_unit": 5.0, "magnetisation_T": 0.17, "site_moments_μB": {"Pu2": 1.8, "Pu1": 1.2, "O4": -0.1, "O1": -0.09, "O3": -0.11, "O2": -0.07}, "with_spin_orbit": {"sizes_of_spin_moments_μB": {"Pu": {"from": 1.13, "to": 1.63}}, "net_spin_moment_μB_per_formula_unit": 4.67}, "without_it_on_the_same_k_points": {"sizes_of_spin_moments_μB": {"Pu": {"from": 1.2, "to": 1.8}}, "net_spin_moment_μB_per_formula_unit": 5.0}, "list_of_orders": [{"order": "parallel spins", "energy_meV_per_magnetic_atom": 0}, {"order": "spins opposed in none of the Pu2–Pu2 pairs at 4.40 Å, half of the Pu1–Pu2 pairs at 4.43 Å and half of the Pu2–Pu2 pairs at 6.26 Å", "energy_meV_per_magnetic_atom": 0.7}, {"order": "spins opposed in none of the Pu2–Pu2 pairs at 4.40 Å, half of the Pu1–Pu2 pairs at 4.43 Å and all of the Pu2–Pu2 pairs at 6.26 Å", "energy_meV_per_magnetic_atom": 1.1}, {"order": "spins opposed in all of the Pu2–Pu2 pairs at 4.40 Å, all of the Pu1–Pu2 pairs at 4.43 Å and none of the Pu2–Pu2 pairs at 6.26 Å", "energy_meV_per_magnetic_atom": 7.7}]}, "ground_state": {"method": "r²SCAN+U", "program": "dft", "energy_above_hull_meV_per_atom": 8}, "notes_on_the_results": {"notes": ["By their coarse meshes of k-points, the list's energies can be several meV off.", "The crystal's structure is within 0.1 Å of space group I4/mmm.", "The crystal's relaxation began in space group Im-3m with 20 atoms in the primitive cell, and didn't keep that symmetry.", "The pairs that O bridges at over 140° are Pu–O–Pu at 4.40 Å (180°) and 4.43 Å (180°).", "This is the lowest state found from 11 collinear starts. The list's distances and energies, per Pu, are from rougher runs with fewer k-points, on the structure relaxed from parallel spins. With the two compared states relaxed and with the full k-points, the best other state lies 0.5 meV per Pu higher. The list leaves out further states, from +1.6 up.", "The electrons with a U may settle in several states, and this is the lowest that a search found in this cell. The orbitals with a U have less symmetry than the starting structure, and the atoms were free to follow. A run that starts from free atoms' orbitals, with high parallel spins, ends instead in a metal. That lies 11 meV per atom above the lowest state that a search of the orbitals finds, with both on a starting guess that a learned potential had relaxed and DFT hadn't."]}}